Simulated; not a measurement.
{"formula": "Ga2TeSe2", "space_group": "Cc", "property": "refractive index and optical absorption", "method": {"name": "r²SCAN+rVV10 by independent particles, moved to HSE06's gap, without excitons, local fields, phonons or spin–orbit coupling", "program": "dft", "known_error": "In our tests on 54 crystals with direct gaps over 1.2 eV, it missed the refractive index measured below the gap by 3% on average, while Abbe numbers were about a quarter too high, and absorption near the edge was often only half the measured."}, "notes": ["If p, d or f levels of Te form a band edge, spin–orbit coupling mixes them, which can shrink the spread between polarisations.", "The onsets share the error of HSE06's gap. In our tests on 150 semiconductors to which it gave 1 to 4 eV, HSE06 missed the measured gap by 0.3 eV on average, and was up to about 1 eV too narrow in ionic ones.", "The remaining notes are on the crystal's structure and ground state.", "The gap in r²SCAN+rVV10 is typically 20 to 30% too narrow, by our tests.", "With spin–orbit coupling a gap in r²SCAN+rVV10 is usually too narrow, so it needn't be nearer the real one than the gap without."], "caution": "Some of these results are doubtful; see the notes after them.", "values": {"refractive_index_at_long_wavelengths": 2.77, "electronic_permittivity": 7.67, "refractive_index_at_589_nm": 3.13, "refractive_index_at_589_nm_by_polarisation": {"along a": 3.04, "perpendicular to the ab plane": 3.17, "along b": 3.2}, "birefringence_at_long_wavelengths": 0.073, "birefringence_at_589_nm": 0.157, "abbe_number": null, "onset_of_direct_absorption_at_1_per_μm_eV": 2.04, "onset_above_band_gap_eV": 0.13, "onset_of_direct_absorption_at_10_per_μm_eV": 2.79, "direct_absorption_at_589_nm_per_μm": 1.6, "efficiency_of_an_ideal_solar_cell_0.5_μm_thick_by_direct_absorption_percent": 20.8}, "structure": {"cell": {"a": 12.105, "b": 6.784, "c": 7.594, "beta": 120.13}, "sites": [["Ga", "4a", 0, 0.0674, 0], ["Ga", "4a", 0.1502, 0.4066, 0.4841], ["Te", "4a", 0.3552, 0.3719, 0.1041], ["Se", "4a", 0.022, 0.4149, 0.1091], ["Se", "4a", 0.1988, 0.0887, 0.6223]], "relaxed_in": "r²SCAN+rVV10", "starting_structure": "a calculated one from the Open Quantum Materials Database"}, "ground_state": {"method": "r²SCAN+rVV10", "program": "dft", "energy_above_hull_meV_per_atom": 29, "magnetic_order": "none"}, "notes_on_the_results": {"notes": ["Every transition is moved up by 0.48 eV, which makes the least direct gap 1.91 eV, as in HSE06. That is also its band gap.", "The transition across r²SCAN+rVV10's least direct gap, at Γ, is allowed: its Kane energy 2|p|²/m is 2.29 eV, as a mean over polarisations. Another strong transition lies only 0.12 eV higher, and isn't counted.", "Some polarisation reaches 1 per μm at 1.94 eV, and at 2.46 eV all of them do, a spread of 0.52 eV. The first polarisation lies along c and the last nearly perpendicular to the bc plane, 87° apart.", "Up to 9 eV, the mean ε₂, smoothed by 0.1 eV, has a peak of 12 at 4.6 eV.", "Light of 589 nm lies above the direct gap, so the index there is the real part of a complex one, which we haven't tested and which can change fast with the wavelength. The mean index rises by 0.2698 from 656 to 486 nm, for an Abbe number of 7.9, which doesn't count, since the crystal absorbs at or near those wavelengths.", "Sunlight (AM1.5G) offers 16.6 mA/cm² above the band gap of 1.91 eV, of which a film 500 nm thick on a mirror, with no reflection at its front, absorbs 14.0. With only the radiative loss of a perfect absorber with that gap, a film's efficiency would be 20.8%.", "Spin–orbit coupling, which is left out, narrows the least direct gap by 0.16 eV, and may move the onsets by as much. The absorption at 589 nm could then be much stronger.", "The remaining notes are on the crystal's structure and ground state.", "The crystal lies 29 meV per atom above another structure of this formula, one from the Materials Project in space group I4_1md."]}, "run_times": {"this_property": ["HSE06 single point with band energies (10 atoms, 60 k-points, bands at 3 k-points): 42 s on 16 vCPUs (AMD EPYC).", "r²SCAN+rVV10 single point with independent-particle optics (10 atoms, 72 k-points, 36-point k-mesh for the optics, 123 bands, k·p interpolation between the k-points): 87 s on 4 vCPUs (AMD EPYC).", "r²SCAN+rVV10 single point with independent-particle optics (10 atoms, 72 k-points, 1 k-point for the optics, 16 empty bands): 62 s on 4 vCPUs (AMD EPYC).", "Together these used 21 vCPU-minutes."]}}